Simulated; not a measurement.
{"formula": "Fe3GaSn2", "space_group": "P6/mmm", "property": "magnetic moments under pressure", "method": {"name": "r²SCAN, from cells of slightly less and more volume with the shape and atoms relaxed, at 0 K", "program": "dft", "known_error": "In our tests of r²SCAN on three strongly magnetic metals, the net moment's fall with pressure was within 12% of the measured one in two of them, but three times too small in YFe₂, and in 29 crystals whose d ln m/d ln V was 1 or more, another meta-GGA found no magnetic order in half, and typically differed by a factor of two in the rest."}, "notes": ["The values leave out spin–orbit coupling.", "The remaining notes are on the crystal's structure and ground state.", "r²SCAN puts the magnetic metals Cr, Fe and Co too low in energy beside many of their compounds, so one that has been made can seem unstable, most of all where that element is among its competing phases. r²SCAN puts grey tin, the reference for Sn, about 0.1 eV per atom too far below white tin, the metal (against the real difference in Mehl et al., arXiv:2010.07168). So a metal's formation energy can be about 0.1 eV too high for each Sn atom, as our fit to measured intermetallics also finds, with a wide scatter. That changes its energy above the hull only where elemental Sn is a competing phase.", "r²SCAN can give a metal moments that are too large, or that the real one lacks, and can choose the wrong order."], "structure": {"cell": {"a": 5.132, "c": 4.511}, "sites": [["Fe", "3f", 0.5, 0, 0], ["Ga", "1a", 0, 0, 0], ["Sn", "2d", "1/3", "2/3", 0.5]], "relaxed_in": "r²SCAN", "starting_structure": "a calculated one, made by putting other elements into a structure from the Materials Project or the Crystallography Open Database and relaxing it with the learned potential PET-OMat"}, "values": {"log_moment_slope_with_log_volume": 0.91, "hydrostatic_bulk_modulus_GPa": 107}, "ground_state": {"method": "r²SCAN", "program": "dft", "energy_above_hull_meV_per_atom": 86, "magnetic_order": "antiferromagnetic"}, "notes_on_the_results": {"notes": ["With 2% less and more volume (steps of 0.02 in ln V), and the shape and atoms relaxed, in the same magnetic order, the pressure changes by +2.25 and −2.01 GPa, which is a bulk modulus of 107 GPa. Each 1% of volume changes a by 0.32% and c by 0.35%.", "The integral of the spin density's size, which is 1.40 μB per atom, changes by −1.81% when squeezed and by +1.83% when stretched, so d ln m/d ln V is 0.91."]}, "run_times": {"this_property": ["r²SCAN relaxation in a fixed cell, 5 runs (12 atoms, 600 k-points, spin-polarised, 1 step): 11 to 15 s each on 16 vCPUs (AMD EPYC), summing to 68 s."]}}